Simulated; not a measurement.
{"formula": "Fe2(HPO3)3", "space_group": "P6_3/m", "property": "lattice thermal conductivity", "of": {"temperature_K": 300}, "method": {"name": "the phonons' Boltzmann equation with three-phonon, four-phonon and isotope scattering but none by spins, and wave-like tunnelling between branches, on forces from r²SCAN+U", "program": "The DFT code, and phono3py 4.13, with our own scripts for the force constants, the four-phonon rates and the isotopes' scattering", "known_error": "In our test of r²SCAN near 300 K on 44 crystals that are bonded in three dimensions, it lay typically 13% above single crystals' measured values and 50% above polycrystals', and one in ten was off by a factor of 2. None of those was a metal or a magnet, or held hydrogen. Our first tests had four-phonon rates from the quartic constants alone. With this record's method, on r²SCAN's or r²SCAN+rVV10's forces from the DFT code, 68 crystals' conductivities near 300 K lay a median of 12% above their measured values, and missed them by a factor of 1.3 on average. Most of those have no molecular ion."}, "notes": ["The conductivity is a mean over directions, for the perfect lattice as it is at 0 K, whether or not that survives to this temperature.", "The force constants were fitted to the forces in 44 randomly displaced supercells, with Born charges found by perturbation theory with PBEsol+U, on the crystal as relaxed in that, with a U of 3.5 eV on Fe.", "The forces are those of the antiferromagnetic state that was calculated, at 0 K. Heat that the spins carry is left out, and so is their scattering of phonons. That scattering would lower the lattice's part, above all where the spins are disordered. In our test at 300 K, MnF₂, MnO and MnTe, and NiO and Fe₂O₃ with a U, came out at 0.7 to 1.4 times their measured conductivities, but Cr₂O₃ at 3.4 times.", "The strongest bonds set the cubic forces' share, which says little of a loosely held atom.", "The carriers' medians are weighted by the heat that each mode carries, and that of the free path needn't be the product of the other two. These medians follow whichever modes still carry the heat, so more scattering can raise them.", "The carriers' speed along a direction is only its part that way, and the figures that name no direction are of the mean.", "Branches are counted from the lowest at each wavevector.", "The phonons' mesh has 175 wavevectors, and a listed mode's share of the heat is that of all its equivalent wavevectors together. The modes nearest Γ also stand for the longer waves that the mesh misses, so their shares, and those of the lowest frequencies, depend on the mesh.", "Tunnelling between branches is in the conductivity, and is left out of the shares of the heat and of the medians.", "Hydrogen's zero-point motion is large, and its effect on the force constants is left out. In our test, r²SCAN gave LiH 1.5 times its measured conductivity, and NaH 3 times a pressed pellet's.", "An element's sites are numbered in the order in which the structure lists them.", "The heat capacity and the diffusivity too are the vibrations' alone.", "Wavevectors q are in the reciprocal axes of the conventional cell.", "The remaining notes are on the crystal's structure and ground state.", "In our tests on oxides, the gap in r²SCAN with a U missed measured ones by 0.5 eV on average, and was about as often too wide as too narrow.", "r²SCAN+U can choose the wrong magnetic order, or give one to a crystal that really has none."], "structure": {"cell": {"a": 8.055, "c": 7.4}, "sites": [["Fe", "4f", "1/3", "2/3", 0.0483], ["H", "6h", 0.0244, 0.1824, 0.25], ["P", "6h", 0.3554, 0.0465, 0.25], ["O", "6h", 0.1282, 0.5139, 0.25], ["O", "12i", 0.1632, 0.7308, 0.5779]], "relaxed_in": "r²SCAN+U (U = 2.5 eV on Fe)", "starting_structure": "a measured one from the Crystallography Open Database"}, "values": {"conductivity_W_per_m_K": 4.0, "conductivity_by_axis_W_per_m_K": {"a": 1.8, "b": 1.8, "c": 8.3}, "isotopically_pure_conductivity_W_per_m_K": 4.0, "conductivity_in_100_nm_grains_W_per_m_K": 2.7, "conductivity_by_axis_within_one_100_nm_grain_W_per_m_K": {"a": 1.2, "b": 1.2, "c": 5.8}, "frequency_below_which_heat_is_carried_in_100_nm_grains_cm-1": {"50%": 55, "90%": 160}, "percent_of_heat_by_the_lowest_three_branches_in_100_nm_grains": 65, "lattice_thermal_diffusivity_mm2_per_s": 2.0, "isochoric_heat_capacity_MJ_per_m3_K": 1.97, "heat_carriers": {"median_free_path_nm": 34, "median_speed_km_per_s": 2.6, "median_lifetime_ps": 11, "percent_of_heat_capacity_that_carries_half_the_heat": 0.86}, "heat_carriers_along_the_best_direction": {"median_speed_km_per_s": 2.8, "median_lifetime_ps": 11, "percent_of_heat_capacity_that_carries_half_the_heat": 0.71}, "heat_carriers_along_the_worst_direction": {"median_speed_km_per_s": 1.6, "median_lifetime_ps": 25, "percent_of_heat_capacity_that_carries_half_the_heat": 0.23}, "frequency_below_which_heat_is_carried_cm-1": {"50%": 51, "90%": 128}, "percent_of_heat_by_frequency_cm-1": {"0 to 20": 7, "20 to 40": 24, "40 to 60": 34, "60 to 80": 12, "80 to 100": 10, "100 to 120": 2, "120 to 140": 3, "140 to 160": 1, "160 to 180": 2, "over 180": 5}, "percent_of_heat_by_branch": {"1": 22, "2": 22, "3": 30, "4": 3, "5": 6, "6": 2, "7 to 102": 14}, "modes_that_carry_the_most_heat": [{"branch": 3, "at": "q = (1/5, 0, 1/7)", "equivalent_wavevectors": 12, "frequency_cm-1": 54, "speed_km_per_s": 5.6, "lifetime_ps": 11, "percent_of_heat": 10.4}, {"branch": 3, "at": "q = (0, 0, 1/7)", "equivalent_wavevectors": 2, "frequency_cm-1": 44, "speed_km_per_s": 6.7, "lifetime_ps": 44, "percent_of_heat": 8.0}, {"branch": 2, "at": "q = (1/5, 0, 1/7)", "equivalent_wavevectors": 12, "frequency_cm-1": 31, "speed_km_per_s": 2.6, "lifetime_ps": 32, "percent_of_heat": 6.6}, {"branch": 1, "at": "q = (1/5, 0, 1/7)", "equivalent_wavevectors": 12, "frequency_cm-1": 25, "speed_km_per_s": 2.4, "lifetime_ps": 27, "percent_of_heat": 4.8}, {"branch": 3, "at": "q = (1/5, 0, 0)", "equivalent_wavevectors": 6, "frequency_cm-1": 31, "speed_km_per_s": 2.9, "lifetime_ps": 28, "percent_of_heat": 4.5}, {"branch": 5, "at": "q = (1/5, 0, 2/7)", "equivalent_wavevectors": 12, "frequency_cm-1": 89, "speed_km_per_s": 5.1, "lifetime_ps": 6.4, "percent_of_heat": 3.9}, {"branch": 1, "at": "q = (1/5, 0, 0)", "equivalent_wavevectors": 6, "frequency_cm-1": 17, "speed_km_per_s": 1.7, "lifetime_ps": 64, "percent_of_heat": 3.5}, {"branch": 2, "at": "q = (1/5, 0, 0)", "equivalent_wavevectors": 6, "frequency_cm-1": 26, "speed_km_per_s": 2.6, "lifetime_ps": 26, "percent_of_heat": 3.3}], "heat_capacity_weighted_anharmonic_linewidth_percent_of_frequency": 2.2, "cubic_forces_at_classical_thermal_displacements_percent_of_harmonic": 15, "four_phonon_percent_of_heat_carrying_phonons_scattering": 9, "tunnelling_percent_of_conductivity": 7}, "ground_state": {"method": "r²SCAN+U", "program": "dft", "energy_above_hull_meV_per_atom": 65, "magnetic_order": "antiferromagnetic"}, "notes_on_the_results": {"notes": ["The isotopes' scattering is by Tamura's formula, with each atom's density of modes from our own sum over 9,803 wavevectors, in place of phono3py's widths.", "The four-phonon rates are our own sum of the golden rule. Beside the quartic constants, their amplitude has the cubic ones in second order, which cancel much of the quartic term where stiff bonds swing.", "Resonances, which the three-phonon rates already count, are subtracted from the four-phonon ones, and a rate that then falls below zero is set to zero.", "The conductivity would be 10% higher without four-phonon scattering, and 1% lower in the relaxation-time approximation.", "Our own correction for the longest sound waves, which phono3py's mesh samples poorly, gives 15% of the conductivity.", "The grains' walls are taken to scatter every phonon. The conductivity in grains includes 0.28 W/(m K) of tunnelling, which was calculated again with the walls' scattering added to the modes' widths. The values by axis within one grain include tunnelling.", "Tunnelling isn't calculated again for the mean values without four-phonon scattering and with one isotope of each element, but is held at 0.28 W/(m K).", "By the fitted force constants, the lowest optical mode at Γ is 73 cm⁻¹, with 69% of its kinetic energy on O (61% on O2) and 23% on Fe; and the lowest mode of the waves that double the cell, at M, is 32 cm⁻¹, moving the atoms mostly perpendicular to c, with 41% of its kinetic energy on O (28% on O2 and 13% on O1), 35% on Fe and 23% on P. Under 40 cm⁻¹ the fit can be off by tens of cm⁻¹, and can hide a weak instability. A mode can be low because its atoms are heavy, so these shares needn't show which atom is held most loosely.", "A separate calculation of its harmonic spectrum, by frozen waves, found no imaginary mode at its own wavevectors."]}, "run_times": {"this_property": ["Drawing of randomly displaced supercells: 3 s on 4 vCPUs (AMD EPYC).", "r²SCAN+U single point, 48 runs (spin-polarised): from 12 s (102 atoms, 2 k-points) to 79 s (170 atoms, 6 k-points) on 16 vCPUs (AMD EPYC), summing to 29 min.", "PBEsol+U single point (34 atoms, 3×3×3 k-mesh, spin-polarised): 23 s on 4 vCPUs (AMD EPYC).", "PBEsol+U single point (34 atoms, 5×5×5 k-mesh, spin-polarised): 13 s on 16 vCPUs (AMD EPYC).", "PBEsol+U relaxation (34 atoms, 3×3×3 k-mesh, spin-polarised, 6 steps): 13 s on 16 vCPUs (AMD EPYC).", "PBEsol+U single point with band energies, 2 runs (34 atoms, 5×5×5 k-mesh, spin-polarised): 32 s (bands at 57 k-points) and 35 s (bands at 50 k-points) on 16 vCPUs (AMD EPYC).", "PBEsol+U DFPT permittivity and Born charges with their ground state (34 atoms, 4×4×4 k-mesh, further k-points of its own for the field's response, spin-polarised): 50 s on 16 vCPUs (AMD EPYC).", "phono3py and our own script, phonon Boltzmann transport with three-phonon scattering and randomly sampled four-phonon processes, after a fit of force constants to given forces (34 atoms, 175 three-phonon q-points): 25 min on 16 vCPUs (Intel Xeon).", "Together these used 15 vCPU-hours."]}}